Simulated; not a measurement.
{"formula": "Mn3Sb2O4I4", "space_group": "Cmce", "property": "a calculation that gave no result", "of": {"calculation": "magnetocrystalline anisotropy", "settings": {"functional": "r2SCAN", "self-consistent": false}}, "method": {"name": "magnetocrystalline anisotropy, for the crystal as relaxed in r²SCAN+U+rVV10 (U = 1.7 eV on Mn)", "program": "dft"}, "notes": ["The remaining notes are on the crystal's structure and ground state.", "In our tests on oxides, the gap in r²SCAN with a U missed measured ones by 0.5 eV on average, and was about as often too wide as too narrow.", "r²SCAN+U+rVV10 can choose the wrong magnetic order, or give one to a crystal that really has none."], "structure": {"cell": {"a": 6.504, "b": 13.604, "c": 14.974}, "sites": [["Mn", "4a", 0, 0, 0], ["Mn", "8e", 0.25, 0.0115, 0.25], ["Sb", "8f", 0, 0.1012, 0.4449], ["O", "8d", 0.3082, 0, 0], ["O", "8f", 0, 0.0378, 0.3281], ["I", "8f", 0, 0.1335, 0.8417], ["I", "8f", 0, 0.1676, 0.1258]], "relaxed_in": "r²SCAN+U+rVV10 (U = 1.7 eV on Mn)", "starting_structure": "a calculated one from the Materials Project"}, "ground_state": {"method": "r²SCAN+U+rVV10", "program": "dft", "energy_above_hull_meV_per_atom": 0, "magnetic_order": "antiferromagnetic"}, "notes_on_the_results": {"notes": ["The anisotropy is not settled, since the spins' response to spin–orbit coupling comes out unstable. An unstable response may be the method's fault, or the calculated collinear order may be no minimum."]}, "run_times": {"this_calculation": ["r²SCAN single point with force-theorem magnetic anisotropy, stopped by an error, 3 runs (26 atoms, 24 k-points, spin-polarised): 4.4 to 7.4 min each on 16 vCPUs (AMD EPYC), summing to 16 min."]}}